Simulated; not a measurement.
{"formula": "Hf2PtP", "space_group": "P2_1/m", "property": "orbital make-up of the electronic states", "method": {"name": "r²SCAN, with Löwdin's projections of the states", "program": "our DFT code", "known_error": "In our tests on 61 crystals, our DFT code and VASP agreed within 0.05 eV on a centre and 1 point on a share nine times in ten, but another choice of orbitals often changes a share by 10 to 60% of itself, and typically moves a centre by 0.1 eV, or by 0.3 for an early metal's d and 0.7 for a metal's p."}, "notes": ["Our DFT code projects the states on free atoms' orbitals, made orthogonal by Löwdin's method, and our own script averages over energy, so counts and shares are approximate.", "A shell's centre is the mean energy of the middle 80% of its filled states, over all its element's atoms, and its marks are the means around their 10% and 90% points. Its count includes its share of the bonds, so a formally empty shell has one too.", "Energies are from the Fermi level, and states are counted down to −12 eV, or −17 for Hf 5d and P 3p. A shell may have gaps between its marks, so its centre is a mean and needn't be a level. Weight in a distant band can pull a mark far out, and the centre too.", "Densities of states are of both spins, and are converged to about 5%, except beside narrow peaks and in dips. Those at the Fermi level are averaged over about 0.1 eV, so beside a steep edge they take in its tail.", "The rest of the states lies in shells that aren't named, such as most elements' outer s, or in no orbital, as between the atoms. Most metals' empty p shells aren't projected on, so their neighbours' counts and shares take in part of that weight.", "These states are calculated without spin–orbit coupling, which would split Hf 5d and Pt 5d."], "values": {"filled_shells": {"Hf 5d": {"electrons_per_atom": 3.1, "centre_eV": -2.83, "lower_mark_eV": -7.1, "upper_mark_eV": -0.5}, "Pt 5d": {"electrons_per_atom": 8.7, "centre_eV": -4.45, "lower_mark_eV": -6.0, "upper_mark_eV": -2.4}, "P 3p": {"electrons_per_atom": 3.8, "centre_eV": -4.6, "lower_mark_eV": -7.0, "upper_mark_eV": -1.7}}, "states_at_the_fermi_level_per_eV_per_atom": 0.33, "mean_states_per_eV_per_atom_in_ranges_from_the_fermi_level": {"−1.5 to 0 eV": 0.55, "−0.3 to 0 eV": 0.43, "0 to 0.3 eV": 0.3, "0 to 1.5 eV": 0.44}, "shares_at_the_fermi_level_percent": {"Hf 5d": 72, "Pt 5d": 10, "P 3p": 5, "the rest": 12}, "states_at_the_fermi_level_per_eV_per_atom_of_its_element": {"Hf 5d": 0.47, "Pt 5d": 0.13, "P 3p": 0.072}}, "structure": {"cell": {"a": 5.338, "b": 3.676, "c": 7.698, "beta": 109.57}, "sites": [["Hf", "2e", 0.2177, 0.25, 0.4183], ["Hf", "2e", 0.7222, 0.25, 0.9332], ["Pt", "2e", 0.638, 0.25, 0.2981], ["P", "2e", 0.1169, 0.25, 0.8006]], "relaxed_in": "r²SCAN", "starting_structure": "a calculated one from the Alexandria database"}, "ground_state": {"method": "r²SCAN", "program": "our DFT code", "energy_above_hull_meV_per_atom": 106, "magnetic_order": "none"}, "notes_on_the_results": {"notes": ["Within 1.5 eV of the Fermi level the density of states, per eV and atom and averaged over about 0.1 eV, is highest (0.77) at −0.95 eV. It stays above half of that from −1.33 to −0.12 eV. Within 1.5 eV of the Fermi level it is lowest (0.29) at +0.20 eV."]}, "run_times": {"this_property": ["Our DFT code, r²SCAN single point with density of states (8 atoms, 350 k-points, 2,106-point k-mesh for the density of states): 34 s on 16 vCPUs (AMD EPYC)."]}}